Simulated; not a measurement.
{"step": "CH2OH* → HCHO* + H*", "face": "hexagonal MoSi₂(10-11)", "about": "Part of a network of reactions for the thermal atomic layer deposition of MoSi2 on itself. The slab was cut from the crystal at rev-vdW-DF2's lattice (a = 4.612, c = 6.600 Å), and is 6.8 Å thick, with its lowest 45% of atoms held and Si outermost. In rev-vdW-DF2 it had the lowest surface energy, by only 0.7%, of 24 endings of 6 low-index faces that aren't polar, each in its smallest cell, at chemical potentials midway between those of the film's equilibria with its two neighbouring solids. In rev-vdW-DF2's tests of this slab with Cl, CO and an adatom, a finer k-mesh than the energies' moved an energy of adsorption by up to 0.02 eV (1.5%), a wider cell (where the site was the same) by 0.02 eV (1.3%), and more held layers by 0.03 eV (2.0%), where the percentages are of those energies' mean size. The solid MoSi2 of a cycle's reactions is the usual form, against which this one's static energy is +0.028 eV an atom in rev-vdW-DF2. The film is taken to be this form of the crystal, though it may grow in another, or be amorphous.", "method": "Plane-wave PAW DFT in our DFT code. rev-vdW-DF2 made the structures and vibrations, from starts that learned potentials proposed, and r²SCAN+rVV10, optB88-vdW and RPBE are single points on those structures. optB88-vdW is close kin to rev-vdW-DF2, so their agreement shows little, and RPBE has no dispersion, so it binds large fragments too weakly. A star marks what is adsorbed. Each fragment is alone in its cell on a clean face, where a film that grows is crowded and rough. Energies are electronic, with no zero-point energy unless they say so. The slab is Mo18Si42, with its lowest 27 atoms held, in a cell of 1.07 nm² by 22.5 Å, with a dipole correction. Its k-mesh is 2×2 shifted for structures and 3×3 for energies, which are extrapolated from a Gaussian smearing of 0.2 eV. Each energy had a search for lower electronic states. rev-vdW-DF2's also tested for a magnet, and the other methods have spin only where it found one. Wavenumbers are with the slab held still, so by the reduced mass the stretch of a bond to one of its atoms is too low, by up to about half where that atom is much the lighter. Reactants and products are each at their lowest found, and apart, from runs that aren't among those timed here. Atoms count as bonded within 1.22 times the sum of their covalent radii plus 0.1 Å, and hollows of different stacking aren't told apart.", "search": "The learned potential PET-MAD began 18 scans and 40 guesses with the bonds half made, and refined the lowest, which it also tried at 24 other places. Another learned potential climbed from 32 copies of the lowest tops. DFT tried 4 of the lowest paths, and a lower one may exist. Moves between sites and conformers are taken to be faster than the step. One calculator jumped between all these structures, which is the likely cause of any warning on its trajectory's energy.", "known_errors": ["Against 15 barriers of small molecules on Ru, Rh, Ir and NiAl, derived from measurements (three are those of functionals that match molecular beams, one of them RPBE), the mean absolute error was 0.41 eV (46% of the mean size) in rev-vdW-DF2, 0.50 (55%) in r²SCAN+rVV10, 0.35 (39%) in optB88-vdW and 0.16 (18%) in RPBE. On average rev-vdW-DF2 put the 7 from the gas 0.56 eV (77%) too low, the 5 splittings on the surface 0.29 eV (31%) too low and the 3 recombinations 0.28 eV (22%) too high. In rev-vdW-DF2, 29 differences between them of over 0.2 eV (0.87 on average) were 58% off, and 86% had the right sign. So rev-vdW-DF2 missed our pass mark (0.2 eV and 25%, with differences under 50% off and 85% right in sign). RPBE met it. Trends between faces are barely tested. No measured case had a halogen, a precursor or a large ligand, or was on Mo or a silicide.", "A random 162 steps were searched again on PET-MAD alone, about three times as hard and from another seed. In rev-vdW-DF2 its top was over 0.1 eV lower (about 14% of a typical barrier) in 24, and that much higher in 11. Only 10 of the lower ones were converged saddles that lead to the products, and those were at most 0.5 eV lower.", "As a test of the program alone, VASP made r²SCAN+rVV10 single points on the same structures for 1099 steps of smaller fragments without spin. Its barriers differed from our DFT code's by a mean 0.004 eV (0.6% of their mean size), and by at most 0.03."], "outcome": "The top is a saddle that was converged on DFT's forces, with a negative curvature along its mode. DFT relaxations from its two sides gave the structures before and after it. Those could stop at 0.05 eV/Å, so either may be a shelf and no true minimum.", "top_above_the_reactants_eV": {"rev-vdW-DF2": 0.69, "r²SCAN+rVV10": 0.78, "optB88-vdW": 0.78, "RPBE": 0.63, "range": "0.15 eV, 21% of their mean size (0.09 eV without RPBE)"}, "reaction_energy_eV": {"rev-vdW-DF2": -0.8, "r²SCAN+rVV10": -0.88, "optB88-vdW": -0.82, "RPBE": -0.88, "range": "0.08 eV, 9% of their mean size (0.08 eV without RPBE)", "signs": "agree"}, "rates": {"about": "By transition-state theory, at kT/h over the highest in free energy of the top and the two sides, with no tunnelling, diffusion or count of equivalent paths. Where two fragments meet, a constant is per site, and is to be multiplied by both coverages. The adsorbate's atoms vibrate harmonically on a rigid slab, with imaginary modes and those under 50 cm⁻¹ raised to that, which understates the entropy of what is loosely bound.", "°C": [200, 300, 400], "forward": {"rev-vdW-DF2_zero_point_change_to_the_top_eV": -0.2, "rev-vdW-DF2_prefactor_over_the_top_at_300_°C_per_s": "7.2e+12", "log10_rate_constant_per_s": {"rev-vdW-DF2": [7.6, 8.6, 9.3], "r²SCAN+rVV10": [6.6, 7.7, 8.5], "optB88-vdW": [6.6, 7.8, 8.6], "RPBE": [8.2, 9.0, 9.7], "range": [1.6, 1.3, 1.2], "range_without_RPBE": [1.0, 0.9, 0.8]}}, "backward": {"rev-vdW-DF2_zero_point_change_to_the_top_eV": -0.07, "rev-vdW-DF2_prefactor_over_the_top_at_300_°C_per_s": "6.1e+12", "log10_rate_constant_per_s": {"rev-vdW-DF2": [-2.4, 0.3, 2.2], "r²SCAN+rVV10": [-4.2, -1.2, 1.0], "optB88-vdW": [-3.5, -0.6, 1.5], "RPBE": [-2.6, 0.1, 2.1], "range": [1.8, 1.5, 1.2], "range_without_RPBE": [1.8, 1.5, 1.2]}}}, "in_rev-vdW-DF2": {"apart": {"CH2OH*": "C to 1 Si; O to 1 Mo", "HCHO*": "C to 1 Si; O to 1 Si", "H*": "H to 1 Mo and 1 Si"}, "along_the_path": {"before": {"eV_against_the_top_on_the_structures_mesh": -0.5, "parting_O4–H5_Å": 0.99, "bonded": "C to 1 Si; O to 1 Si"}, "top": {"eV_against_the_top_on_the_structures_mesh": 0.0, "parting_O4–H5_Å": 1.3, "bonded": "C to 1 Si; O to 1 Si"}, "after": {"eV_against_the_top_on_the_structures_mesh": -1.49, "parting_O4–H5_Å": 2.4, "bonded": "C to 1 Si; O to 1 Si; H to 1 Mo and 1 Si"}}, "at_the_top": {"bonds_to_the_slab_Å": {"C1–Si(s)": [1.93], "O4–Si(s)": [1.83]}, "own_bonds_Å": {"C1–H2": 1.1, "C1–H3": 1.1, "C1–O4": 1.46}, "bader_charge_e": -1.08, "bader_charges_e": {"C1": -0.23, "H2": 0.05, "H3": 0.06, "O4": -1.18, "H5": 0.21}, "work_function_eV": {"clean": 5.07, "with_it": 4.61}, "largest_move_of_a_slab_atom_Å": 0.4, "wavenumbers_cm-1": "1362i 143 215 262 436 543 683 793 874 1048 1166 1190 1389 2946 3014", "structure_Å": "C1 0.00 0.00 1.62; H2 0.02 0.79 2.38; H3 -0.59 -0.85 1.98; O4 1.37 -0.46 1.40; H5 2.10 0.32 0.67; Si(s) -0.57 0.63 -0.12; Si(s) 1.62 -1.48 -0.09"}}, "doubts": ["Some of these results are doubtful; see the notes after them."], "notes_on_the_results": {"doubts": ["CH2OH* moves an atom of the slab by 0.88 Å, so it doesn't simply lie on the face as that was cut."]}, "run_times": ["a search for a fragment's poses with the learned potential PET-MAD (65 atoms): 226 s on 16 vCPUs (AMD EPYC).", "a search for a step's saddles with the learned potential PET-MAD (65 atoms): 381 s on 16 vCPUs (AMD EPYC).", "rev-vdW-DF2 search for a saddle and its ends in our DFT code, with the learned potential PET-MAD choosing the steps, 2 runs (65 atoms): 233 to 388 s each on 16 vCPUs (AMD EPYC).", "rev-vdW-DF2 relaxation of a slab in our DFT code (60 atoms): 35 s on 16 vCPUs (Intel Xeon).", "rev-vdW-DF2 single point on a slab in our DFT code, with a search for lower electronic states, 3 runs (60 to 65 atoms): 17 to 202 s each on 16 vCPUs (AMD EPYC).", "r²SCAN+rVV10 single point on a slab in our DFT code, with a search for lower electronic states, 2 runs (60 to 65 atoms): 61 to 100 s each on 16 vCPUs (AMD EPYC, Intel Xeon).", "optB88-vdW single point on a slab in our DFT code, with a search for lower electronic states, 2 runs (60 to 65 atoms): 34 to 101 s each on 16 vCPUs (AMD EPYC, Intel Xeon).", "RPBE single point on a slab in our DFT code, with a search for lower electronic states, 2 runs (60 to 65 atoms): 34 to 51 s each on 16 vCPUs (Intel Xeon).", "searches for saddles and their ends with a learned potential, and not DFT (65 atoms): 23 s on one shared H100.", "rev-vdW-DF2 force constants of an adsorbate by finite differences in our DFT code (65 atoms): 665 s on 16 vCPUs (Intel Xeon)."]}